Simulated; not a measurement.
{"formula": "Tl2Cu2SeS3", "space_group": "C2", "property": "orbital make-up of the electronic states", "method": {"name": "r²SCAN, with Löwdin's projections of the states", "program": "our DFT code", "known_error": "In our tests on 61 crystals, our DFT code and VASP agreed within 0.05 eV on a centre and 1 point on a share nine times in ten, but another choice of orbitals often changes a share by 10 to 60% of itself, and typically moves a centre by 0.1 eV, or by 0.3 for an early metal's d and 0.7 for a metal's p."}, "notes": ["Our DFT code projects the states on free atoms' orbitals, made orthogonal by Löwdin's method, and our own script averages over energy, so counts and shares are approximate.", "A shell's centre is the mean energy of the middle 80% of its filled states, over all its element's atoms, and its marks are the means around their 10% and 90% points. Its count includes its share of the bonds, so a formally empty shell has one too.", "Energies are from the Fermi level, and states are counted down to −12 eV, or −17 for Tl 6s, Tl 6p, Se 4p and S 3p. A shell may have gaps between its marks, so its centre is a mean and needn't be a level. Weight in a distant band can pull a mark far out, and the centre too.", "Densities of states are of both spins, and are converged to about 5%, except beside narrow peaks and in dips. Those at the Fermi level are averaged over about 0.1 eV, so beside a steep edge they take in its tail.", "The rest of the states lies in shells that aren't named, such as most elements' outer s, or in no orbital, as between the atoms. Most metals' empty p shells aren't projected on, so their neighbours' counts and shares take in part of that weight.", "These states are calculated without spin–orbit coupling, which would split Se 4p and Tl 6p.", "The remaining notes are on the crystal's structure and ground state.", "r²SCAN puts Cu's and Ag's filled d levels too high, so such a compound's gap is typically 0.6 to 1.1 eV too narrow, and can close."], "values": {"filled_shells": {"Tl 6s": {"electrons_per_atom": 1.3, "centre_eV": -6.83, "lower_mark_eV": -11.3, "upper_mark_eV": -2.6}, "Tl 6p": {"electrons_per_atom": 1.4, "centre_eV": null, "lower_mark_eV": null, "upper_mark_eV": -1.6}, "Cu 3d": {"electrons_per_atom": 9.7, "centre_eV": -2.16, "lower_mark_eV": -4.0, "upper_mark_eV": -0.9}, "Se 4p": {"electrons_per_atom": 4.6, "centre_eV": -3.41, "lower_mark_eV": -6.2, "upper_mark_eV": -0.9}, "S 3p": {"electrons_per_atom": 4.7, "centre_eV": -3.85, "lower_mark_eV": -6.4, "upper_mark_eV": -1.1}}, "states_at_the_fermi_level_per_eV_per_atom": 0.017, "mean_states_per_eV_per_atom_in_ranges_from_the_fermi_level": {"−1.5 to 0 eV": 0.67, "−0.3 to 0 eV": 0.16, "0 to 0.3 eV": null, "0 to 1.5 eV": 0.33}, "shares_at_the_fermi_level_percent": {"Cu 3d": 41, "S 3p": 39, "Se 4p": 15, "Tl 6p": 1, "Tl 6s": 1, "the rest": 3}, "states_at_the_fermi_level_per_eV_per_atom_of_its_element": {"Tl 6s": 0.0, "Tl 6p": 0.001, "Cu 3d": 0.028, "Se 4p": 0.02, "S 3p": 0.017}}, "structure": {"cell": {"a": 12.723, "b": 5.685, "c": 5.696, "beta": 116.31}, "sites": [["Tl", "4c", 0.1258, 0, 0.8721], ["Cu", "4c", 0.1322, 0.5177, 0.3973], ["Se", "2a", 0, 0.3089, 0], ["S", "2b", 0, 0.7097, 0.5], ["S", "4c", 0.2498, 0.2569, 0.7058]], "relaxed_in": "r²SCAN", "starting_structure": "a calculated one from the Open Quantum Materials Database"}, "ground_state": {"method": "r²SCAN", "program": "our DFT code", "energy_above_hull_meV_per_atom": 17, "magnetic_order": "none"}, "notes_on_the_results": {"notes": ["Part of Tl 6p lies far down, among the s bands, which pull its lower mark down to −14.2 eV, and can pull its centre too, which comes out at −6.11 eV, so neither is given as a value.", "No mean is given from 0 to 0.3 eV, since so many states lie near the range's far end that the table's steps of 0.05 eV, with a slight error in the Fermi level, could change it by over a tenth.", "Within 1.5 eV of the Fermi level the density of states, per eV and atom and averaged over about 0.1 eV, is highest (1.17) at the lower end of that range. Within 1.5 eV of the Fermi level it is lowest (0.011) at +0.10 eV."]}, "run_times": {"this_property": ["Our DFT code, r²SCAN single point with density of states (8 atoms, 7×7×7 k-mesh, 13×13×13 k-mesh for the density of states): 76 s on 16 vCPUs (Intel Xeon)."]}}